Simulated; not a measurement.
{"formula": "CaIn3Ga", "space_group": "C2/m", "property": "optical response and colour of a metal", "method": {"name": "r²SCAN", "program": "our DFT code", "known_error": "In our tests on 21 metals, its reflectance near 633 nm missed the measured one by 4 percentage points in the median, but by 19 to 28 in copper, TiN and AuAl₂, and in an earlier test by 38 in VN."}, "notes": ["The spectrum is that of independent particles, without local fields or spin–orbit coupling. The free electrons' damping isn't calculated, but taken as 0.1 eV. The transitions between bands are smeared by 0.1 eV, and their lifetimes, which would smooth peaks and dips, are left out.", "A reflectance is a flat surface's at normal incidence, and the colour is that of its mirror reflection in daylight. They and ε are means over polarisations. The film is free-standing and has that mean ε, and the sunlight is AM1.5G. The sphere is far smaller than the wavelength, and a value for a range is a mean over photon energy.", "The lowest plasmon is taken as the first energy at which ε₁ rises through zero with an ε₂ under 2, or under 5 if that zero is sharp. The strongest peak of energy loss can lie far higher. Over 8 eV ε₁ often grazes zero, so the plasmon can be many eV wide, and another zero could have counted. Its energy hasn't been tested against measurement."], "caution": "The crystal's structure or ground state is in some doubt; see the notes after the results.", "values": {"unscreened_plasma_energy_of_free_electrons_eV": 5.11, "least_unscreened_plasma_energy_over_polarisations_eV": 3.49, "polarisation_of_plasmon_and_onset": "in the direction in which the crystal conducts best", "lowest_plasmon_eV": 11.55, "interband_onset_eV": null, "reflectance_percent": {"450 nm": 73, "550 nm": 73, "633 nm": 74, "650 nm": 74}, "permittivity_at_633_nm": {"ε1": -21, "ε2": 27}, "interband_ε2": {"0.5 eV": 129, "0.75 eV": 79, "1 eV": 58, "1.25 eV": 48, "1.5 eV": 38, "2 eV": 26, "3 eV": 12, "5 eV": 2.8}, "plasmonic_quality_−ε1/ε2_at_633_nm": 0.75, "colour_CIELAB": {"L*": 89, "a*": 1, "b*": 0, "C*": 1}, "sunlight_absorbed_by_an_opaque_piece_percent": 25, "daylight_through_a_10_nm_film_percent": 16, "width_of_hyperbolic_range_eV": 0.0, "absorption_of_a_small_sphere_in_water_um2_per_um3": {"400 to 700 nm": 9.8, "700 to 1350 nm": 2.6}, "mean_interband_ε2_from_800_to_2500_nm": 65}, "structure": {"cell": {"a": 14.741, "b": 4.898, "c": 7.27, "beta": 107.33}, "sites": [["Ca", "4i", 0.1263, 0, 0.4705], ["In", "4i", 0.074, 0, 0.9009], ["In", "4i", 0.2767, 0, 0.1956], ["In", "4i", 0.3467, 0, 0.8146], ["Ga", "4i", 0.4791, 0, 0.3122]], "relaxed_in": "r²SCAN", "starting_structure": "a calculated one from the Alexandria database"}, "ground_state": {"method": "r²SCAN", "program": "our DFT code", "energy_above_hull_meV_per_atom": 85, "magnetic_order": "none"}, "repeats": [{"of": "a metal's optical spectrum", "report": ["Where the record gives no value, any figure that this repeat has for it isn't a value either.", "Optical spectrum by independent particles, in VASP with r²SCAN, on the structure that r²SCAN relaxed in our DFT code, without local fields or spin–orbit coupling. It takes from our DFT code what the highest bands add to ε₁. The free electrons' damping isn't calculated, but taken as 0.1 eV. VASP smears the transitions by 0.25 eV, against 0.1 in our DFT code, so more of the lowest ones' absorption can show at 0.5 eV. VASP's usual k-meshes left some of the spectrum's values unsettled, so they are all from a denser run.", "The free electrons' plasma energy is 4.99 eV (6.0 at 4° from a, 5.1 along b and 3.6 nearly perpendicular to the ab plane). The plasmon is given for light polarised in the direction in which the crystal conducts best. With the other transitions, the lowest plasmon lies at 11.48 eV, where that polarisation's ε₁ rises through zero and ε₂, with the free electrons' part, is 0.17.", "The transitions between bands give a mean ε₂ of 126 at 0.5 eV, 62 at 1 eV, 26 at 2 eV, 12 at 3 eV and 2.9 at 5 eV. For light polarised in the direction in which the crystal conducts best, their ε₂ is already over 1 at 0.3 eV, the lowest energy that is looked at, so no onset is given. A clear window, in which it stays under 1 just above the plasmon, is looked for only where the plasmon lies under 5 eV.", "At 633 nm (1.96 eV) the mean ε is −20 + 27i, so that −ε₁/ε₂ is 0.72, and a flat surface reflects 74%, as a mean over polarisations. With the polarisation, the reflectance runs from 69 to 77%, a contrast of 8 points.", "It reflects 72% at 450 nm, 73% at 550 nm and 74% at 650 nm. In daylight that is a lightness L* of 88, with a* = 0 (red is positive and green negative) and b* = 0 (yellow is positive and blue negative), for a chroma of 1.", "An opaque piece absorbs 25% of sunlight (AM1.5G), and a free film 10 nm thick, with its ε averaged over directions, would pass 16% of daylight.", "A sphere of it in water, far smaller than the wavelength, has a cross-section for absorption, in μm² for each μm³, of 9.9 from 400 to 700 nm and 2.6 from 700 to 1350 nm, as means over photon energy. It has no strong, clear peak between 0.5 and 5 eV, but rises to 118 by 5 eV. The sphere's plasmon needs ε₁ near −3.5 and a small ε₂.", "From 800 to 2500 nm the transitions between bands give a mean ε₂ of 67. Within that range their ε₂ is 126 at 0.5 eV, 83 at 0.75 eV, 62 at 1 eV, 48 at 1.25 eV and 39 at 1.5 eV.", "From 0.48 eV to 1.12 eV, ε₁ is negative for one polarisation and positive for another. But to count as hyperbolic it has to be larger in size than ε₂ in both, and no such range is 0.05 eV wide. Within that stretch it comes nearest at 0.71 eV, where ε is −76 + 109i at 6° from a and 3.5 + 73i nearly perpendicular to the ab plane.", "These values are from the mean of the spectra on several k-meshes, whose plasma energies are 5.0, 5.0 and 5.0 eV."]}], "notes_on_the_results": {"notes": ["The free electrons' plasma energy is 5.11 eV (6.1 at 3° from a, 5.4 along b and 3.5 nearly perpendicular to the ab plane). The plasmon is given for light polarised in the direction in which the crystal conducts best. With the transitions between bands, the lowest plasmon lies at 11.55 eV, where that polarisation's ε₁ rises through zero and ε₂, with the free electrons' part, is 0.17.", "For light polarised in the direction in which the crystal conducts best, the ε₂ of the transitions between bands is already over 1 at 0.3 eV, the lowest energy that is looked at, so no onset is given. A clear window, in which it stays under 1 just above the plasmon, is looked for only where the plasmon lies under 5 eV.", "At 633 nm, depending on the polarisation, the reflectance runs from 69 to 78%, a contrast of 9 points.", "The absorption of a small sphere of it in water has no strong, clear peak between 0.5 and 5 eV, but rises to 118 μm² per μm³ by 5 eV. The sphere's plasmon needs ε₁ near −3.5 and a small ε₂.", "From 0.90 eV to 1.24 eV, ε₁ is negative for one polarisation and positive for another. But to count as hyperbolic it has to be larger in size than ε₂ in both, and no such range is 0.05 eV wide. Within that stretch it comes nearest at 1.04 eV, where ε is −54 + 62i along a and 4.2 + 54i perpendicular to the ab plane.", "The remaining notes are on the crystal's structure and ground state.", "Started from a learned potential's guess instead, DFT relaxes the crystal into another form, with space group C2/m and 25.87 Å³ per atom, which is 35 meV per atom lower, and which the energy above the hull doesn't count."]}, "run_times": {"this_property": ["Our DFT code, r²SCAN single point with independent-particle optics (10 atoms, 240 k-points, 120-point k-mesh for the optics, 144 bands, k·p interpolation between the k-points): 54 s on 16 vCPUs (AMD EPYC)."]}}